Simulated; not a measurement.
{"material": "Hf0.5Zr0.5O2 with Gd on 12.5% of the cation sites and compensating vacancies on 3.12% of the O sites, as a (001) film at +2% biaxial strain", "series": ["Hf0.5Zr0.5O2 with 2n Gd on cation sites and n anion vacancies, in a cell of 32 formula units, as a (001) film at +2% strain: the number n changes", "Hf0.5Zr0.5O2 with 4 X on cation sites and 2 anion vacancies, in a cell of 32 formula units, as a (001) film at +2% strain: the element X changes", "Hf0.5Zr0.5O2 with 4 Gd on cation sites and 2 anion vacancies, in a cell of 32 formula units, as a (001) film: the strain changes", "Fluorite oxides with 4 Gd on cation sites and 2 anion vacancies, in a cell of 32 formula units, as a (001) film at +2% strain: the host changes"], "method": "Plane-wave PAW DFT in our DFT code, with static nuclei, in a neutral periodic cell of 32 formula units, Hf14Zr14Gd4O62. Structures were searched with the learned potential PET-MAD, which also proposed the steps, and relaxed on r²SCAN+rVV10's forces at the k-point (¼, ¼, ¼). Values in r²SCAN, PBEsol and LDA are each relaxed again in that functional, on its own lattice, and HSE06's are single points on the r²SCAN+rVV10 structures. Energies, gaps and charges are taken on four k-points that include Γ, after a search for lower electronic states, which also tries spin in the main method, and in the others if the gap is narrow. A gap is between the last filled and the first empty level there, a defect's included. The smooth cutoff is centred at 570 eV, or 510 eV in HSE06. The film is a bulk cell with no surfaces, whose plane is held at this strain from the same composition's stress-free polar phase (positive is tensile). It can stretch and shear out of that plane. The polar phase's long axis is a, its polar and spacer layers alternate along b, and its polar axis is c. Space groups are those of the pure oxides. The starting state was tested for a plateau by relaxing its atoms further, towards 0.001 eV/Å, and then its cell if they moved, and any fall of over 0.5 meV per formula unit was kept. The reversed states and any minimum on a route weren't tested so. The cations are in one fixed quasi-random arrangement. The 4f shell of Gd is held in the core. Coordinations are Hoppe's effective ones, with their weighted bond lengths. The dopants' and vacancies' sites aren't searched again in the reversed state, so it can differ in energy. Uniform reversal is a climbing elastic band on which the rows of anions along c are held in step, as is the ions' net shift along a and b. The atoms are otherwise free. A barrier is its top over the starting state. That top wasn't tested for a second unstable direction, so a lower way may lie beside it. The polarisation is half the charge that a reversal moves along c, by Berry phases. Those phases, and the images' and the reversed state's energies, are at (¼, ¼, ¼). The steepest slope is the field along c at which the band's own path would run downhill throughout. Nothing is relaxed in a field, so it only estimates the intrinsic coercive field. Real films switch by nuclei and moving walls, at lower fields. The free path holds no atoms, and its barrier depends on the cell's size. It was searched with PET-MAD, on which its way between the saddles rests. The other methods have only the saddle that is highest in the main one.", "known_errors": ["The checks against measurements give mean differences, for r²SCAN+rVV10 unless another method is named. Our marks were set beforehand. A value's is in brackets, and changes between compositions or stresses have to be within 50% of their size, with 80% going the right way.", "The polarisation by the tetragonal route, against spontaneous ones inferred from Y-doped HfO2 films: 12% off on 3 values (mark 20%). This met our marks.", "That polarisation, against √3 times the remanent one of (111) HfO2 films with Ce, Y or Zr: 2.1 times as large on 5 values (mark 20%); the changes are 46% off; 2 of 2 go the right way. This missed our marks. A remanent value counts only the part of a film that is polar and switches.", "The steepest slope of a uniform reversal's energy against its polarisation, on the route where it's least, against the coercive fields along c of (111) HfO2 films with Ce, Y or Zr: 7.7 times as large on 5 values (mark 50%). This missed our marks. Films switch by nuclei and moving walls.", "Barriers have no measured values. Other dopants weren't checked, nor the effects of vacancies or strain.", "VASP's r²SCAN+rVV10 differs by 4% on 22 barriers (of 74 meV per formula unit on average).", "In undoped crystals, on 24 barriers (of 106 meV per formula unit on average), the differences from the RPA are 5% for r²SCAN+rVV10, 7% for r²SCAN, 5% for PBEsol, 9% for LDA and 12% for HSE06.", "The free path is searched twice, the second time harder, and the lower sound one is kept. ", "Our DFT code warns that the Berry phases' mesh is coarse, but 2×2×4 k-points changed 15 polarisations by 0.3% at most.", "Another quasi-random arrangement of the dopants changed 48 uniform barriers by 11% on average, and 37 meV per formula unit at most."], "doubts": ["Some of these results are doubtful; see the notes after them."], "starting_state": {"r²SCAN+rVV10": {"a_b_c_A": [5.373, 5.189, 5.075], "angles_deg": [89.3, 90.4, 90.0], "volume_per_cation_site_A3": 35.37, "by_element": {"Gd": {"coordination": 6.7, "bond_A": 2.337, "bader_charge_e": 2.21}, "Hf": {"coordination": 6.4, "bond_A": 2.132, "bader_charge_e": 2.72}, "Zr": {"coordination": 6.4, "bond_A": 2.152, "bader_charge_e": 2.68}, "O": {"coordination": 3.3, "bond_A": 2.156, "bader_charge_e": -1.36}}, "mean_anion_shifts_from_fluorite_A": {"tetragonal_along_a": 0.335, "polar_along_c": 0.231, "antipolar_along_c": 0.234}, "mean_stress_in_the_plane_GPa": 7.4}, "gap_eV": {"r²SCAN+rVV10": 4.09, "HSE06": 5.22}}, "uniform_reversal": {"by the tetragonal structure": {"motion": "The threefold oxygens go back through their fluorite sites, and the same layers end polar.", "no_band_to_a_reversed_state": "In r²SCAN+rVV10 the reversed state relaxed to a structure nearer to the tetragonal phase. It ended 0.32 Å rms from the pure tetragonal phase, with 1 atom over 0.7 Å from its sites, and 16% of the way to the antipolar phase.", "r²SCAN+rVV10": {"tetragonal_minimum": "a distorted one, in which only 19% of the Hf and Zr that could have eight bonds keep them", "anions'_mean_travel_against_the_cations_A": 0.203, "effective_charge_of_an_anion_over_that_travel_e": -1.87, "images": {"charge_switched_uC_per_cm2": [0.0, 5.2, 11.1, 17.8, 25.3, 29.7, 33.4], "largest_force_left_eV_per_A": 0.05}}, "top": {"r²SCAN+rVV10": {"a_b_c_A": [5.373, 5.189, 5.073], "angles_deg": [90.3, 91.4, 90.0], "volume_per_cation_site_A3": 35.34, "by_element": {"Gd": {"coordination": 7.1, "bond_A": 2.353, "bader_charge_e": 2.22}, "Hf": {"coordination": 6.2, "bond_A": 2.127, "bader_charge_e": 2.73}, "Zr": {"coordination": 6.1, "bond_A": 2.142, "bader_charge_e": 2.68}, "O": {"coordination": 3.2, "bond_A": 2.152, "bader_charge_e": -1.36}}, "mean_anion_shifts_from_fluorite_A": {"tetragonal_along_a": 0.3, "polar_along_c": 0.074, "antipolar_along_c": 0.099}, "mean_stress_in_the_plane_GPa": 6.9}, "gap_eV": {"r²SCAN+rVV10": 4.35, "HSE06": 5.5}}}, "with the layers changing roles": {"motion": "The spacer layers turn polar as the polar ones turn into spacers. Halfway is the Pbcn structure, or the tetragonal one where the antipolar shift vanishes.", "polarisation_uC_per_cm2": {"r²SCAN+rVV10": 33.5}, "steepest_slope_as_a_field_there_and_back_MV_per_cm": {"r²SCAN+rVV10": [8.8, 1.9]}, "antipolar_shift_near_halfway_A": {"r²SCAN+rVV10": 0.11}, "r²SCAN+rVV10": {"anions'_mean_travel_against_the_cations_A": 0.401, "effective_charge_of_an_anion_over_that_travel_e": -1.9, "images": {"charge_switched_uC_per_cm2": [0.0, 3.6, 7.0, 13.5, 22.1, 30.3, 32.7, 37.0, 42.6, 48.9, 55.7, 59.9, 67.0], "largest_force_left_eV_per_A": 0.07}}, "top": {"r²SCAN+rVV10": {"a_b_c_A": [5.373, 5.189, 5.071], "angles_deg": [90.9, 90.2, 90.0], "volume_per_cation_site_A3": 35.34, "by_element": {"Gd": {"coordination": 6.8, "bond_A": 2.341, "bader_charge_e": 2.21}, "Hf": {"coordination": 5.9, "bond_A": 2.117, "bader_charge_e": 2.72}, "Zr": {"coordination": 6.1, "bond_A": 2.14, "bader_charge_e": 2.69}, "O": {"coordination": 3.1, "bond_A": 2.146, "bader_charge_e": -1.36}}, "mean_anion_shifts_from_fluorite_A": {"tetragonal_along_a": 0.309, "polar_along_c": -0.1, "antipolar_along_c": 0.129}, "mean_stress_in_the_plane_GPa": 6.2}, "gap_eV": {"r²SCAN+rVV10": 4.26, "HSE06": 5.39}}}, "across the cation planes": {"motion": "The threefold oxygens go on through a plane of cations, by the Pbcm structure. That moves charge the opposite way to the other two routes.", "polarisation_uC_per_cm2": {"r²SCAN+rVV10": 69.6, "PBEsol": 69.4, "LDA": 69.1}, "steepest_slope_as_a_field_there_and_back_MV_per_cm": {"r²SCAN+rVV10": [17.1, 27.1], "PBEsol": [17.4, 26.9], "LDA": [17.7, 27.1]}, "r²SCAN+rVV10": {"anions'_mean_travel_against_the_cations_A": 0.771, "effective_charge_of_an_anion_over_that_travel_e": -2.06, "images": {"charge_switched_uC_per_cm2": [0.0, 7.2, 15.8, 27.2, 41.3, 56.6, 73.2, 89.8, 104.9, 115.9, 124.3, 131.9, 139.3], "largest_force_left_eV_per_A": 0.08}}, "top": {"r²SCAN+rVV10": {"a_b_c_A": [5.373, 5.189, 4.97], "angles_deg": [88.9, 90.7, 90.0], "volume_per_cation_site_A3": 34.63, "by_element": {"Gd": {"coordination": 6.8, "bond_A": 2.347, "bader_charge_e": 2.21}, "Hf": {"coordination": 6.1, "bond_A": 2.12, "bader_charge_e": 2.71}, "Zr": {"coordination": 6.4, "bond_A": 2.162, "bader_charge_e": 2.67}, "O": {"coordination": 3.1, "bond_A": 2.147, "bader_charge_e": -1.36}}, "mean_anion_shifts_from_fluorite_A": {"tetragonal_along_a": 0.334, "polar_along_c": 0.626, "antipolar_along_c": 0.628}, "mean_stress_in_the_plane_GPa": 7.9}, "gap_eV": {"r²SCAN+rVV10": 3.6, "HSE06": 4.69}}}}, "easiest_uniform_route": {"r²SCAN+rVV10": "with the layers changing roles", "HSE06": "with the layers changing roles"}, "lowest_free_path_found": {"search": "PET-MAD relaxed 8 paths, towards 2 reversed states. The one that was kept, by its r²SCAN+rVV10 top, began as the route with the layers changing roles, taken as a moving front. It has 1 high summit in PET-MAD, of which r²SCAN+rVV10 refined 1.", "r²SCAN+rVV10": {"barrier_eV_per_cell": 0.96, "barrier_over_the_lowest_uniform_one": 0.93, "rows_of_oxygen_at_the_top": {"under a fifth of the way": 0, "on their way": 8, "over four fifths of the way": 8}}, "top": {"r²SCAN+rVV10": {"a_b_c_A": [5.373, 5.189, 5.073], "angles_deg": [91.1, 89.3, 90.0], "volume_per_cation_site_A3": 35.35, "by_element": {"Gd": {"coordination": 6.9, "bond_A": 2.34, "bader_charge_e": 2.21}, "Hf": {"coordination": 6.0, "bond_A": 2.119, "bader_charge_e": 2.72}, "Zr": {"coordination": 6.0, "bond_A": 2.136, "bader_charge_e": 2.68}, "O": {"coordination": 3.1, "bond_A": 2.147, "bader_charge_e": -1.36}}, "mean_anion_shifts_from_fluorite_A": {"tetragonal_along_a": 0.314, "polar_along_c": -0.116, "antipolar_along_c": 0.142}, "mean_stress_in_the_plane_GPa": 6.0}, "gap_eV": {"r²SCAN+rVV10": 4.29, "HSE06": 5.41}}}, "r²SCAN+rVV10_structure_at_the_top_with_the_layers_changing_roles": {"cell_A": [[10.745, 0.0, 0.0], [0.0, 10.378, 0.0], [-0.034, -0.166, 10.141]], "fractional_positions": {"Gd": "0.9991 0.0021 0.0179; 0.2434 0.5126 0.2748; 0.5018 0.4876 0.5262; 0.4891 0.7511 0.7695", "Hf": "0.0125 0.0023 0.5212; 0.9973 0.2659 0.7704; 0.0072 0.4981 0.5237; 0.9858 0.7579 0.2721; 0.2689 0.2423 0.5142; 0.2447 0.7538 0.5290; 0.5159 0.2409 0.2673; 0.4920 0.2603 0.7867; 0.5177 0.5001 0.0186; 0.5110 0.7350 0.2551; 0.7416 0.9895 0.7768; 0.7712 0.2564 0.0236; 0.7652 0.2528 0.5278; 0.7619 0.7572 0.0193", "Zr": "0.9980 0.2634 0.2777; 0.0090 0.5029 0.0224; 0.9852 0.7494 0.7647; 0.2315 0.9985 0.2665; 0.2402 0.9913 0.7694; 0.2402 0.2393 0.9927; 0.2363 0.5146 0.7618; 0.2511 0.7623 0.0270; 0.5091 0.0026 0.0204; 0.5202 0.0105 0.5331; 0.7409 0.9966 0.2789; 0.7386 0.4971 0.2802; 0.7375 0.4938 0.7734; 0.7526 0.7551 0.5256", "O": "0.1677 0.1148 0.1245; 0.0888 0.1170 0.3724; 0.1758 0.1105 0.6179; 0.1037 0.1305 0.8704; 0.1099 0.3712 0.1438; 0.1450 0.3663 0.4096; 0.0967 0.3824 0.6514; 0.1469 0.3770 0.8916; 0.1556 0.6182 0.1109; 0.0872 0.6258 0.3804; 0.1391 0.6247 0.6275; 0.0746 0.6086 0.8643; 0.1053 0.8660 0.1581; 0.1522 0.8820 0.4086; 0.0990 0.8764 0.6524; 0.1451 0.8662 0.8953; 0.4129 0.1558 0.1202; 0.3499 0.0952 0.3922; 0.4345 0.1560 0.6208; 0.3404 0.1405 0.8573; 0.3927 0.3556 0.3701; 0.3439 0.3704 0.6602; 0.3970 0.3695 0.9374; 0.4086 0.6045 0.1444; 0.3556 0.6969 0.3817; 0.3703 0.6247 0.6375; 0.3297 0.6337 0.8952; 0.3575 0.8729 0.1673; 0.3539 0.8925 0.6225; 0.3849 0.8966 0.9042; 0.6640 0.1275 0.1328; 0.5939 0.1039 0.3757; 0.6804 0.1050 0.6188; 0.5851 0.1083 0.8681; 0.5941 0.3819 0.1566; 0.6551 0.3553 0.3970; 0.6105 0.3576 0.6592; 0.6475 0.3643 0.9055; 0.6546 0.6307 0.1295; 0.5914 0.6036 0.3694; 0.6572 0.6183 0.6300; 0.5899 0.5990 0.8751; 0.5994 0.8812 0.1489; 0.6336 0.8621 0.3946; 0.6114 0.8780 0.6476; 0.6451 0.8727 0.9058; 0.9139 0.1658 0.1279; 0.8385 0.1445 0.3749; 0.9289 0.1515 0.6199; 0.8398 0.1342 0.8765; 0.8488 0.4035 0.1401; 0.8967 0.3947 0.3932; 0.8557 0.3881 0.6454; 0.8974 0.3787 0.8975; 0.9152 0.6538 0.1168; 0.8314 0.6519 0.3654; 0.9025 0.6420 0.6161; 0.8313 0.6347 0.8747; 0.8462 0.8872 0.1479; 0.8978 0.8923 0.3945; 0.8537 0.8888 0.6412; 0.8835 0.8720 0.8870"}}, "notes_on_the_results": {"doubts": ["In r²SCAN, the polar phase distorted past our own limits for counting it as that phase, or changed its variant. It ended 0.29 Å rms from the pure polar phase, with 6 atoms over 0.7 Å from its sites, and 29% of the way to the monoclinic phase.", "In PBEsol, the reversed state of the route with the layers changing roles relaxed to a structure nearer to the monoclinic phase. It ended 0.25 Å rms from the pure monoclinic phase, with 1 atom over 0.7 Å from its sites, and 33% of the way to the tetragonal phase.", "In LDA, the reversed state of the route with the layers changing roles relaxed to a structure nearer to the tetragonal phase. It ended 0.29 Å rms from the pure tetragonal phase, with 0 atoms over 0.7 Å from its sites, and 33% of the way to the polar phase.", "In PBEsol and LDA no saddle was found near the free path's top, so it has no value there."]}, "run_times": ["tighter r²SCAN+rVV10 relaxations of the phases in our DFT code, 6 runs (94 atoms): 59 to 133 s each on 8 vCPUs (AMD EPYC 9755, Intel Xeon).", "one route's r²SCAN+rVV10 relaxations and elastic bands in our DFT code, with starts and steps from PET-MAD, 3 runs (94 atoms): 1,154 to 2,220 s each on 8 vCPUs (AMD EPYC 9755).", "a search for paths with PET-MAD, and its r²SCAN+rVV10 saddles in our DFT code, 2 runs (94 atoms): 947 to 1,606 s each on 16 vCPUs (AMD EPYC 9755).", "r²SCAN+rVV10 single points in our DFT code, with a search for lower electronic states and Bader charges (94 atoms): 2,052 s on 8 vCPUs (AMD EPYC 9755).", "the phases, bands and saddle relaxed again in r²SCAN, in our DFT code, with steps from PET-MAD (94 atoms): 673 s on 8 vCPUs (AMD EPYC 9755).", "tighter r²SCAN relaxations of the phases in our DFT code (94 atoms): 363 s on 8 vCPUs (AMD EPYC 9755).", "r²SCAN single points in our DFT code, with a search for lower electronic states (94 atoms): 517 s on 8 vCPUs (AMD EPYC 9755).", "the phases, bands and saddle relaxed again in PBEsol, in our DFT code, with steps from PET-MAD (94 atoms): 1,074 s on 8 vCPUs (AMD EPYC 9755).", "tighter PBEsol relaxations of the phases in our DFT code (94 atoms): 304 s on 8 vCPUs (AMD EPYC 9755).", "PBEsol single points in our DFT code, with a search for lower electronic states (94 atoms): 524 s on 8 vCPUs (AMD EPYC 9755).", "the phases, bands and saddle relaxed again in LDA, in our DFT code, with steps from PET-MAD (94 atoms): 1,304 s on 8 vCPUs (AMD EPYC 9755).", "tighter LDA relaxations of the phases in our DFT code (94 atoms): 246 s on 8 vCPUs (AMD EPYC 9755).", "LDA single points in our DFT code, with a search for lower electronic states (94 atoms): 406 s on 8 vCPUs (AMD EPYC 9755).", "HSE06 single points in our DFT code, with a search for lower electronic states, 2 runs (94 atoms): 14 to 77 s each on one H100.", "r²SCAN+rVV10 single points in our DFT code, with a search for lower electronic states and Berry phases (94 atoms): 2,158 s on 8 vCPUs (AMD EPYC 9755).", "PBEsol single points in our DFT code, with a search for lower electronic states and Berry phases (94 atoms): 605 s on 8 vCPUs (AMD EPYC 9755).", "LDA single points in our DFT code, with a search for lower electronic states and Berry phases (94 atoms): 436 s on 8 vCPUs (AMD EPYC 9755)."]}